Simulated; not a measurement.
{"formula": "SmPdSi", "space_group": "Pnma", "property": "electric field gradients and quadrupole couplings", "method": {"name": "r²SCAN", "program": "our DFT code", "known_error": "In our tests on 74 crystals, 83 quadrupole couplings of various elements lay typically 10% from the measured ones, and within 25% four times in five, though small ones can be far off."}, "notes": ["The gradients are for atoms at rest. Vzz is the tensor's principal value of largest size. A coupling is the size of eQVzz/h, for the isotope's tabulated quadrupole moment Q (Stone, IAEA, INDC(NDS)-0833, 2021).", "The gradient at Pd is what is left of large parts that cancel. In our repeats of gradients over 0.3 × 10²¹ V/m² that passed our other checks, our DFT code's and VASP's sizes differed by over a quarter at 3 of 36 sites of Pd and 12 of 55 of Pt.", "In our tests on five metals of lanthanides with 4f in the core, each relaxed in both codes, our DFT code's and VASP's gradients at atoms other than the lanthanide and Pt differed by up to a quarter, and small ones and their asymmetries by more.", "Any hyperfine field from the 4f moments of Sm is left out.", "The remaining notes are on the crystal's structure and ground state.", "Sm is calculated as trivalent, with its 4f electrons held in the core, so their moment and levels are left out. Its PAW file is pslibrary's, regenerated with an added f projector that was set by agreement with VASP."], "caution": "Some of these results are doubtful; see the notes after them.", "values": {"sites": {"Sm": {"Vzz_1e21_V_per_m2": null}, "Pd": {"Vzz_1e21_V_per_m2": 5.81, "asymmetry": 0.49, "Vzz_axis": "towards a neighbouring Si", "isotope": "105Pd", "quadrupole_coupling_size_MHz": 92.8, "highest_NQR_line_MHz": 26.7}, "Si": {"Vzz_1e21_V_per_m2": 2.44, "asymmetry": 0.01}}}, "structure": {"cell": {"a": 7.2, "b": 4.358, "c": 7.496}, "sites": [["Sm", "4c", -0.0039, 0.25, 0.2029], ["Pd", "4c", 0.1917, 0.25, 0.5821], ["Si", "4c", 0.3043, 0.25, 0.9108]], "relaxed_in": "r²SCAN", "starting_structure": "a calculated one from the Materials Project"}, "ground_state": {"method": "r²SCAN", "program": "our DFT code", "energy_above_hull_meV_per_atom": 36, "magnetic_order_without_4f_moments": "none"}, "notes_on_the_results": {"notes": ["In 10²¹ V/m², Vzz comes out as +3.45 (asymmetry 0.22) at Sm. That isn't given as a value, since the 4f electrons are frozen as a round shell, which leaves out their own gradient.", "By Löwdin's projections, Pd's d orbitals hold 9.22 electrons, and dxy + dx²−y² − (dxz + dyz)/2 − dz² is −0.04, with z along the axis of Vzz. These counts move charge from anions to cations, so they compare only between sites with like neighbours, and to about 0.03 electron. A positive imbalance makes Vzz more positive, but uneven p orbitals, which aren't counted, often outweigh it.", "At Si, a coarser mesh of k-points may change the gradient by up to a quarter, or by 0.04 × 10²¹ V/m² where it is small.", "The remaining notes are on the crystal's structure and ground state.", "The crystal lies 36 meV per atom above another structure of this formula, one from the Materials Project in space group Pnma too but with its atoms arranged differently."]}, "run_times": {"this_property": ["Our DFT code, r²SCAN single point with electric field gradients, 2 runs (12 atoms): 10 s (400 k-points) and 13 s (792 k-points) on 16 vCPUs (AMD EPYC).", "Our DFT code, r²SCAN single point (12 atoms, 400 k-points): 14 s on 16 vCPUs (AMD EPYC).", "Together these used 9.9 vCPU-minutes."]}}